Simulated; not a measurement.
{"formula": "SrAg2ZrF8", "space_group": "Pmmm", "property": "refractive index and optical absorption", "method": {"name": "r²SCAN by independent particles, moved to HSE06's gap, without excitons, local fields, phonons or spin–orbit coupling", "program": "dft", "known_error": "In our tests on 54 crystals with direct gaps over 1.2 eV, it missed the refractive index measured below the gap by 3% on average, while Abbe numbers were about a quarter too high, and absorption near the edge was often only half the measured."}, "notes": ["The onsets rest on HSE06's gap, which is too narrow in such halides, and leave out excitons, which lower a real edge and so take back part of that error. In our tests on five, that gap lay from 1.5 eV under the measured edge of absorption to 0.3 above it.", "The remaining notes are on the crystal's structure and ground state.", "r²SCAN puts Cu's and Ag's filled d levels too high, so such a compound's gap is typically 1 to 2 eV too narrow, and can close."], "caution": "Some of these results are doubtful; see the notes after them.", "structure": {"cell": {"a": 3.824, "b": 5.863, "c": 7.816}, "sites": [["Ag", "2q", 0, 0, 0.2437], ["Sr", "1f", 0.5, 0.5, 0], ["Zr", "1h", 0.5, 0.5, 0.5], ["F", "2m", 0, 0.2518, 0], ["F", "2n", 0, 0.3037, 0.5], ["F", "4v", 0.5, 0.285, 0.2909]], "relaxed_in": "r²SCAN", "starting_structure": "a calculated one from the Alexandria database"}, "values": {"refractive_index_at_long_wavelengths": 1.59, "electronic_permittivity": 2.54, "refractive_index_at_589_nm": 1.61, "refractive_index_at_589_nm_by_polarisation": {"along a": 1.6, "along b": 1.62, "along c": 1.61}, "birefringence_at_long_wavelengths": 0.013, "birefringence_at_589_nm": 0.015, "abbe_number": 59, "onset_of_direct_absorption_at_1_per_μm_eV": 5.15, "onset_above_band_gap_eV": 0.66, "onset_of_direct_absorption_at_10_per_μm_eV": 5.6, "direct_absorption_at_589_nm_per_μm": 0, "efficiency_of_an_ideal_solar_cell_0.5_μm_thick_by_direct_absorption_percent": 0.0}, "ground_state": {"method": "r²SCAN", "program": "dft", "energy_above_hull_meV_per_atom": 70, "magnetic_order": "none"}, "notes_on_the_results": {"notes": ["Every transition is moved up by 1.56 eV, which makes the least direct gap 4.53 eV, as in HSE06. The band gap in HSE06 is 4.49 eV, and without phonons nothing is absorbed between the two.", "The transition across r²SCAN's least direct gap, at Γ, is forbidden or nearly so: its Kane energy 2|p|²/m is under 0.01 eV. No transition at that point up to 3.0 eV higher has a mean Kane energy of 1 eV.", "Direct absorption that is under 1 per μm, but can still matter in a thick piece, begins at the least direct gap of 4.53 eV.", "Some polarisation reaches 1 per μm at 5.08 eV, and at 5.26 eV all of them do, a spread of 0.18 eV. By axis, it is first reached at 5.26 eV along a, 5.08 eV along b and 5.19 eV along c.", "Up to 12 eV, the mean ε₂, smoothed by 0.1 eV, has peaks of 0.66 at 5.7 eV, 2.3 at 10.1 eV and 2.2 at 11.3 eV.", "Spin–orbit coupling, which is left out, narrows the band gap by 0.08 eV, and may move the onsets by as much."]}, "run_times": {"this_property": ["HSE06 single point with band energies (12 atoms, 72 k-points, bands at 4 k-points): 24 s on 16 vCPUs (AMD EPYC).", "r²SCAN single point with independent-particle optics, 2 runs (12 atoms, 96 k-points): 14 s (1 k-point for the optics, 30 empty bands) and 3.4 min (48 empty bands, k·p interpolation between the k-points) on 4 vCPUs (AMD EPYC).", "Together these used 21 vCPU-minutes."]}}